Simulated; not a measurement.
{"formula": "VCrSi4", "space_group": "C2/m", "property": "magnetic ground state among collinear orders", "method": {"name": "r²SCAN", "program": "dft", "known_error": "On metals of V to Ni other than oxides and halides in our tests, it told rightly whether a magnet has a net moment or is an antiferromagnet in 82 of 96, made strong magnets' net moments 14% too large on average, and gave moments to 13 of 22 that have no magnetic order. Its competing phases and elements may have used any of our builds. Put on one zero, their energies agreed within 0.13 meV per atom in nine of ten, but about one magnetic run in fifty ended in another state."}, "notes": ["r²SCAN puts the magnetic metals Cr, Fe and Co too low in energy beside many of their compounds, so one that has been made can seem unstable, most of all where that element is among its competing phases."], "caution": "Some of these results are doubtful; see the notes after them.", "structure": {"cell": {"a": 8.217, "b": 3.063, "c": 6.214, "beta": 112.17}, "sites": [["V", "2a", 0, 0, 0], ["Cr", "2c", 0, 0, 0.5], ["Si", "4i", 0.3357, 0, 0.1721], ["Si", "4i", 0.3372, 0, 0.6645]], "relaxed_in": "r²SCAN", "starting_structure": "a calculated one from the Alexandria database"}, "values": {"magnetic_order": "none", "kind_of_order_is_decided_in_this_method": true, "net_moment_μB_per_formula_unit": 0.0, "list_of_orders": [{"order": "parallel spins (0.2 μB on V and 0.2 μB on Cr)", "energy_meV_per_magnetic_atom": -0.7}, {"order": "no moments", "energy_meV_per_magnetic_atom": 0}]}, "ground_state": {"method": "r²SCAN", "program": "dft", "energy_above_hull_meV_per_atom": 44}, "notes_on_the_results": {"notes": ["By their coarse meshes of k-points, the list's energies can be several meV off.", "Another structure of this formula, one from the Materials Project in space group P2, lies 21 meV per atom below the crystal.", "This is the lowest state found from 16 collinear starts. The list's distances and energies, per V or Cr atom, are from rougher runs with fewer k-points, on the structure relaxed from parallel spins. With the two compared states relaxed and with the full k-points, the lowest of them loses its moments."]}}